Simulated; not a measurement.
{"formula": "Cr2BeB2", "space_group": "P4/mbm", "property": "optical response and colour of a metal", "method": {"name": "r²SCAN", "program": "dft", "known_error": "In our tests on 21 metals, its reflectance near 633 nm missed the measured one by 4 percentage points in the median, but by 19 to 28 in copper, TiN and AuAl₂, and in an earlier test by 38 in VN."}, "notes": ["The spectrum is that of independent particles, without local fields or spin–orbit coupling. The free electrons' damping isn't calculated, but taken as 0.1 eV. The transitions between bands are smeared by 0.1 eV, and their lifetimes, which would smooth peaks and dips, are left out.", "A reflectance is a flat surface's at normal incidence, and the colour is that of its mirror reflection in daylight. They and ε are means over polarisations. The film is free-standing and has that mean ε, and the sunlight is AM1.5G. The sphere is far smaller than the wavelength, and a value for a range is a mean over photon energy.", "These are the figures of the magnetic order that is given, and can change much with that order. The plasma energy and colour can be far off if the moments are false.", "The lowest plasmon is taken as the first energy at which ε₁ rises through zero with an ε₂ under 2, or under 5 if that zero is sharp.", "The remaining notes are on the crystal's structure and ground state.", "r²SCAN can give a metal moments that are too large, or that the real one lacks, and can choose the wrong order."], "values": {"unscreened_plasma_energy_of_free_electrons_eV": 2.73, "least_unscreened_plasma_energy_over_polarisations_eV": 2.59, "polarisation_of_plasmon_and_onset": "none, as they are those of the mean ε", "lowest_plasmon_eV": null, "interband_onset_eV": null, "reflectance_percent": {"450 nm": 54, "550 nm": 55, "633 nm": 55, "650 nm": 55}, "permittivity_at_633_nm": {"ε1": 12, "ε2": 26}, "interband_ε2": {"0.5 eV": 34, "0.75 eV": 18, "1 eV": 15, "1.25 eV": 18, "1.5 eV": 21, "2 eV": 25, "3 eV": 15, "5 eV": 13}, "colour_CIELAB": {"L*": 79, "a*": -2, "b*": 1, "C*": 2}, "sunlight_absorbed_by_an_opaque_piece_percent": 48, "daylight_through_a_10_nm_film_percent": 16, "width_of_hyperbolic_range_eV": 0.0, "absorption_of_a_small_sphere_in_water_um2_per_um3": {"400 to 700 nm": 11, "700 to 1350 nm": 2.8}, "mean_interband_ε2_from_800_to_2500_nm": 19}, "structure": {"cell": {"a": 5.295, "c": 2.944}, "sites": [["Cr", "4g", 0.1778, 0.6778, 0], ["Be", "2b", 0, 0, 0.5], ["B", "4h", 0.3837, 0.8837, 0.5]], "relaxed_in": "r²SCAN", "starting_structure": "a calculated one from the Open Quantum Materials Database"}, "ground_state": {"method": "r²SCAN", "program": "dft", "energy_above_hull_meV_per_atom": 0, "magnetic_order": "ferromagnetic"}, "notes_on_the_results": {"notes": ["The free electrons' plasma energy is 2.73 eV (2.8 across c and 2.6 along c). The mean ε₁ first rises through zero at 0.68 eV, but with an ε₂ of 23 that is too damped to count as a plasmon. The mean ε has no plasmon up to 24 eV.", "Up to 8 eV, the mean ε₂ of the transitions between bands has a local peak of 29 at 2.4 eV. It is already over 1 at 0.3 eV, the lowest energy that is looked at, so no onset is given.", "At 633 nm, depending on the polarisation, it reflects 57% across c and 52% along c, a contrast of 5 points.", "The absorption of a small sphere of it in water has no strong, clear peak between 0.5 and 5 eV, but rises to 34 μm² per μm³ by 5 eV. The sphere's plasmon needs ε₁ near −3.5 and a small ε₂.", "From 6.64 eV to 7.19 eV, ε₁ is negative for one polarisation and positive for another, and that is the widest of several such stretches. But to count as hyperbolic it has to be larger in size than ε₂ in both, and no such range is 0.05 eV wide. Within that stretch it comes nearest at 7.11 eV, where ε is 0.53 + 6.7i across c and −0.42 + 5.2i along c."]}, "run_times": {"this_property": ["r²SCAN single point with independent-particle optics (10 atoms, 1,078 k-points, 539-point k-mesh for the optics, 90 bands, k·p interpolation between the k-points, spin-polarised): 54 s on 4 vCPUs (AMD EPYC)."]}}